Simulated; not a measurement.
{"formula": "ZnInGaO4", "space_group": "R3m", "property": "point defect", "of": {"defect": "Sr on Zn's site"}, "method": {"name": "HSE06 supercell at one k-point, with the atoms relaxed from where r²SCAN left them after a search in PBEsol, and corrected for its size", "program": "VASP 6.6.1, with our DFT code for the band gap and the permittivities, and pydefect 0.10.1 for the correction", "known_error": "This sort of defect wasn't checked systematically, but donors' levels deeper than 0.1 eV were 0.3 eV from measured ones on average, and anion vacancies' 0.5 eV; those tests had no relaxation in the hybrid. This method failed a later check on impurities of many sorts, though it would have passed without the cases in Ge. It missed 11 of 52 measured levels, and we allowed at most a fifth. With each missed one put at a band edge, it was off by 17% of the gap on average, and a guess of mid-gap by 24%. That leaves out 54 more, which it hadn't settled or hadn't been run for. Of the 33 in hosts other than Ge it missed 2, and was off by 9%, against that guess's 24%."}, "notes": ["Charges from +2 to −2 were calculated, in a supercell of 63 atoms whose images lie 9.9 Å apart. There, at one mean-value k-point, away from Γ, VASP relaxed 20 defect structures with PBEsol, and then, with r²SCAN, the best at each charge that the defect held. A relaxation stops, often at its first step in the second functional, once it is predicted to gain under 4 meV more in the first or 8 meV in the second, and that gain is counted. One that runs out of steps may have up to 50 meV left. The size correction (after Kumagai and Oba) uses a static permittivity of 9.4 to 13.0 by axis.", "An electron that might trap itself beside it wasn't sought. Only the nearest neighbours are listed, so longer bonds may be left out.", "The remaining notes are on the crystal's structure and ground state.", "The gap of an oxide of Zn, Cd, In or tetravalent Sn in r²SCAN is often half the real one."], "values": {"stable_charges": null, "transition_levels": null}, "structure": {"cell": {"a": 3.311, "c": 25.764}, "sites": [["Zn", "3a", 0, 0, 0], ["In", "3a", 0, 0, 0.2157], ["Ga", "3a", 0, 0, 0.4316], ["O", "3a", 0, 0, 0.0977], ["O", "3a", 0, 0, 0.3553], ["O", "3a", 0, 0, 0.5074], ["O", "3a", 0, 0, 0.9235]], "relaxed_in": "r²SCAN", "starting_structure": "a calculated one from the Materials Project"}, "ground_state": {"method": "r²SCAN", "program": "our DFT code", "energy_above_hull_meV_per_atom": 22, "magnetic_order": "none"}, "notes_on_the_results": {"notes": ["The defect's levels aren't settled, since the search for a trapped hole found only one that has at most a quarter of its orbital on any one atom, and whose depth this method can't give. Such a carrier can still be a small polaron that one atom shares with its neighbours. By r²SCAN or r²SCAN+rVV10, with the self-interaction taken out, most that we examined had over two thirds of their orbital on seven atoms. What follows is what came out all the same, and none of it is settled.", "VASP then relaxed the perfect cell and three of the defect's structures in HSE06, on the same lattice. The perfect cell's atoms moved by up to 0.02 Å, which gained 0.02 eV, and the defect's structures were given the same moves beforehand. The valence-band top is the perfect cell's highest level, moved by r²SCAN's step from its k-point to the true top. The gap of 3.03 eV is HSE06's by our DFT code on r²SCAN's structure, plus the 0.02 eV by which relaxing widened it at the cell's k-point.", "The states that are counted give no level in the gap.", "Counting from the valence-band top, the study from r²SCAN's energies, in HSE06's gap of 3.01 eV on r²SCAN's structure, has no level in the gap.", "At a charge of 0, it has 5 O at 2.24 to 2.52 Å, where Zn had 5 O at 1.98 to 2.53 Å.", "At a charge of +2 it can rearrange, but the best such structure that was found misses being stable by 0.09 eV where it comes nearest: it has 5 O at 2.26 to 2.71 Å, where Zn had 5 O at 1.98 to 2.53 Å, and lies 1.0 Å off the site, and 2 O atoms have moved 0.9 to 1.0 Å off their sites, and two O have formed a bond of 1.46 Å.", "The defect's own relaxation in HSE06 gained 0.10 eV at +2 and 0.03 eV at 0.", "These further numbers aren't settled. A state at a charge of +1 isn't counted, since a carrier is held only weakly or loosely, and a distortion that wasn't calculated might trap it. If it is counted, then by HSE06's own states, at +2, +1 and 0, (+1/0) lies 0.12 eV above the valence-band top. The energy of a hole in a wide orbital depends on the cell. At its one k-point, the perfect crystal's highest filled level lies 0.14 eV below the valence-band top, and the hole gains up to 0.18 eV by exchange with itself.", "No functional gave this defect settled charges or levels, so there are none to compare.", "Across a series of dopants on Zn's site in this crystal, r²SCAN, HSE06 and DD-RSH-CAM mostly agree on the trend of the levels that all three give as values. Among 15 dopants, 74 pairs of those levels have the same charges and lie at least 5% of the gap apart in some functional, and all three put 62 of these pairs in the same order. That leaves out any level that one of them doesn't settle, on which they may agree less. On whether a dopant can turn positive, negative, both or neither anywhere in the gap, they agree for 13 of the 15 whose stable charges all three give."]}, "run_times": {"this_property": ["Our DFT code, r²SCAN single point (7 atoms, 121 k-points): 4 s on 4 vCPUs (AMD EPYC).", "Our DFT code, HSE06 single point with band energies (7 atoms, 121 k-points, bands at 3 k-points): 31 s on 16 vCPUs (AMD EPYC).", "Our DFT code, r²SCAN single point with band energies (7 atoms, 432 k-points, bands at 4 k-points): 5 s on 4 vCPUs (AMD EPYC).", "Our DFT code, r²SCAN DFPT Γ-point phonons, permittivity and Born charges with their ground state (7 atoms, 256 k-points, further k-points of its own for the field's response): 15 s on 16 vCPUs (AMD EPYC).", "pydefect, finite-size charge corrections, 26 runs: 1 to 5 s each on 4 vCPUs, summing to 69 s.", "Its runs, timed or not, include those on the perfect crystal, and the semilocal search for the defect's structures."]}}